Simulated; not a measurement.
{"formula": "NaSn(C2O4)F·H2O", "space_group": "P-1", "property": "spin–orbit splittings at the band edges", "method": {"name": "r²SCAN with spin–orbit coupling", "program": "dft", "known_error": "In our tests on 11 semiconductors with no atom heavier than tellurium, r²SCAN's split-off energies were typically 5% under the measured ones (in Carrier and Wei, arXiv:cond-mat/0403409), while its gaps are usually too narrow, and its spin splittings have had only one test against measurement (Sakano et al., arXiv:1205.3005)."}, "notes": ["The bands, and so the gap, were made self-consistent with spin–orbit coupling, with no atom moved.", "The crystal has an inversion, which with time reversal keeps every level twofold, so no band's spins are split.", "Coordinates of k are in the reciprocal axes of the conventional cell.", "The remaining notes are on the crystal's structure and ground state.", "The gap in r²SCAN+rVV10 is typically 20 to 30% too narrow, by our tests."], "caution": "The crystal's structure or ground state is in some doubt; see the notes after the results.", "values": {"r²SCAN_gap_without_the_coupling_eV": 3.02, "r²SCAN_gap_with_the_coupling_eV": 3.02, "valence_top_at": "zone-boundary point k = (0.5, 0, 0)", "conduction_bottom_at": "zone-boundary point k = (0, 0, 0.5)", "valence_spin_splitting_meV": 0, "valence_spin_splitting_coefficient_α_eV_Å": 0, "conduction_spin_splitting_meV": 0, "conduction_spin_splitting_coefficient_α_eV_Å": 0}, "structure": {"cell": {"a": 5.938, "b": 6.937, "c": 8.147, "alpha": 109.72, "beta": 108.01, "gamma": 97.42}, "sites": [["Na", "2i", 0.0843, 0.2576, 0.4847], ["Sn", "2i", 0.0822, 0.239, 0.9572], ["H", "2i", 0.3021, 0.7051, 0.8094], ["H", "2i", 0.369, 0.683, 0.633], ["C", "2i", 0.3711, 0.7765, 0.3585], ["C", "2i", 0.4756, 0.8154, 0.2168], ["O", "2i", 0.1432, 0.7642, 0.3197], ["O", "2i", 0.2492, 0.6235, 0.675], ["O", "2i", 0.2979, 0.1522, 0.7388], ["O", "2i", 0.322, 0.8082, 0.066], ["O", "2i", 0.4876, 0.2396, 0.5021], ["F", "2i", 0.0336, 0.0846, 0.1766]], "relaxed_in": "r²SCAN+rVV10", "starting_structure": "a measured one from the Crystallography Open Database"}, "ground_state": {"method": "r²SCAN+rVV10", "program": "dft", "energy_above_hull_meV_per_atom": 109, "magnetic_order": "none"}, "notes_on_the_results": {"notes": ["Without the coupling, neither edge is a threefold level that lies clear of the other bands, so no split-off energy is given.", "The remaining notes are on the crystal's structure and ground state.", "Its volume ends 6% smaller than in the measured structure from which it began."]}, "run_times": {"this_property": ["r²SCAN single point (24 atoms, 36 k-points): 11 s on 4 vCPUs (AMD EPYC).", "r²SCAN single point (24 atoms, 175 k-points): 17 s on 16 vCPUs (AMD EPYC).", "r²SCAN single point with band energies, 3 runs (24 atoms, 36 k-points): from 8 s (bands at 45 k-points) to 13 s (bands at 150 k-points) on 16 vCPUs (AMD EPYC), summing to 29 s.", "r²SCAN+SOC single point with band energies (24 atoms, 36 k-points, with a search for the band edges over many further k-points): 20 s on 16 vCPUs (AMD EPYC).", "Together these used 18 vCPU-minutes."]}}